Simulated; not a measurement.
{"formula": "Pr3Ni6Ga2", "space_group": "Im-3m", "property": "plasma frequency and Fermi velocity", "method": {"name": "r²SCAN", "program": "Our DFT code and BoltzTraP2 26.3.1", "known_error": "In our tests on 28 metals, its plasma frequencies missed the measured ones by 13% in the median and were mostly too high, most of all in the magnets Fe and FeSn, at 1.7 and 2.6 times the measured."}, "notes": ["BoltzTraP2 interpolated the bands from 165 irreducible k-points. The sums over the Fermi surface are at 300 K, without spin–orbit coupling. The plasma frequency is Drude's, unscreened. All electrons are taken to have one mean free path λ, which isn't calculated. Correlations that make electrons heavier are left out.", "These are the figures of the magnetic order that is given, and can change much with that order.", "The remaining notes are on the crystal's structure and ground state.", "Pr is calculated as trivalent, with its 4f electrons held in the core, so their moment and levels are left out. Its PAW file is pslibrary's, regenerated with an added f projector that was set by agreement with VASP."], "caution": "The crystal's structure or ground state is in some doubt; see the notes after the results.", "structure": {"cell": {"a": 9.048}, "sites": [["Pr", "12e", 0.2915, 0, 0], ["Ni", "24h", 0, 0.334, 0.334], ["Ga", "8c", 0.25, 0.25, 0.25]], "relaxed_in": "r²SCAN", "starting_structure": "a calculated one from the Materials Project"}, "values": {"plasma_frequency_eV": 1.91, "rms_fermi_velocity_1e5_m_per_s": 1.83, "resistivity_times_mean_free_path_1e-16_ohm_m2": 27.9, "spin_polarisation_of_current_percent": 16}, "ground_state": {"method": "r²SCAN", "program": "our DFT code", "energy_above_hull_meV_per_atom": 26, "magnetic_order_without_4f_moments": "ferromagnetic", "kind_of_order_is_decided_in_this_method": false}, "notes_on_the_results": {"notes": ["The mean plasma frequency is 1.46 eV for the majority spin and 1.24 eV for the minority spin, which add in squares. In these sums the two spins have 0.41 and 0.30 states per eV and atom, with root-mean-square velocities of 1.83 and 1.83 × 10⁵ m/s. With one relaxation time, the current's spin polarisation is 16%, in favour of the majority spin.", "The remaining notes are on the crystal's structure and ground state.", "DFT often gives a metal weak moments, outside its 4f shells, that the real one lacks, so this one's may not be real. In the real crystal, ordered 4f spins can induce such weak moments, and set their order."]}, "run_times": {"this_property": ["Our DFT code, r²SCAN single point with band energies, 10 runs (22 atoms, 7×7×7 k-mesh, spin-polarised): from 34 s (bands at 16 k-points) to 2.0 min (bands at 160 k-points) on 16 vCPUs (AMD EPYC), summing to 14 min.", "BoltzTraP2, band interpolation and Boltzmann transport, 4 runs (22 atoms): from 9 s (27 bands, 16 irreducible k-points) to 13 s (28 bands, 165 irreducible k-points) on 4 vCPUs (AMD EPYC), summing to 45 s.", "Together these used 3.8 vCPU-hours."]}}